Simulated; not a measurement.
{"fragment": "SiHN(CH3)2", "formula": "SiC2H7N", "face": "CoSi₂(110)", "about": "Part of a network of reactions for the thermal atomic layer deposition of CoSi2 on itself. The slab was cut from the crystal at rev-vdW-DF2's lattice (a = 5.349 Å), and is 7.6 Å thick, with its lowest 60% of atoms held and Co and Si outermost. In rev-vdW-DF2 its surface energy is 16% above that of the lowest face that was tried, (111), at chemical potentials midway between those of the film's equilibria with its two neighbouring solids. In rev-vdW-DF2's tests of this slab with Cl, CO and an adatom, a finer k-mesh than the energies' moved an energy of adsorption by up to 0.03 eV (1.8%), a wider cell (where the site was the same) by 0.02 eV (1.3%), and more held layers by 0.03 eV (1.8%), where the percentages are of those energies' mean size.", "method": "Plane-wave PAW DFT. rev-vdW-DF2 made the structures and vibrations, from starts that learned potentials proposed, and r²SCAN+rVV10, optB88-vdW and RPBE are single points on those structures. optB88-vdW is close kin to rev-vdW-DF2, so their agreement shows little, and RPBE has no dispersion, so it binds large fragments too weakly. A star marks what is adsorbed. Each fragment is alone in its cell on a clean face, where a film that grows is crowded and rough. Energies are electronic, with no zero-point energy unless they say so. The slab is Co30Si60, with its lowest 54 atoms held, in a cell of 1.21 nm² by 25 Å, with a dipole correction. Its k-mesh is 2×2 shifted for structures and 3×3 shifted for energies, which are extrapolated from a Gaussian smearing of 0.2 eV. Each energy had a search for lower electronic states. rev-vdW-DF2's also tested for a magnet, and the other methods have spin only where it found one. Free molecules and solids were relaxed in rev-vdW-DF2 too, in cells and meshes of their own, and each method has one cutoff for them and the slab. Atoms count as bonded within 1.22 times the sum of their covalent radii plus 0.1 Å, and hollows of different stacking aren't told apart. Wavenumbers are with the slab held still, so by the reduced mass the stretch of a bond to one of its atoms is too low, by up to about half where that atom is much the lighter.", "search": "The learned potential PET-MAD relaxed 112 starts, which were made by docking it at random sites. It then tried 64 changes to the lowest. Another learned potential relaxed 144 more starts. DFT relaxed 5 of the proposed structures.", "known_errors": ["Against 9 binding energies of H, O and small molecules on Ru, Rh and Ir, derived from measurements, the mean absolute error was 0.33 eV (29% of the mean size) in rev-vdW-DF2, 0.49 (43%) in r²SCAN+rVV10, 0.33 (29%) in optB88-vdW and 0.29 (25%) in RPBE. In rev-vdW-DF2, all of them were too strong. RPBE's error is mostly that of NH₃ and two alkanes, which it binds too weakly or not at all. In rev-vdW-DF2, 7 differences between them of over 0.2 eV (0.61 on average) were 25% off, and 100% had the right sign. So rev-vdW-DF2 missed our pass mark (0.2 eV and 25%, with differences under 50% off and 85% right in sign). Trends between faces are barely tested. No measured case had a halogen, a precursor or a large ligand, or was on Mo or a compound.", "A random 75 early fragments were searched again, about three times as hard and from another seed. In rev-vdW-DF2 that found a state over 0.1 eV lower (3% of a mean formation energy) in 6 of them, by at most 0.8 eV. The larger ones among them had had about 50 to 65 starts on PET-MAD, where later ones have 112."], "first_starts_that_became_something_else_on_PET-MAD": {"SiN(CH3)2* + H*": 7}, "formation_energy_eV": {"reaction": "2 CH4(g) + NH3(g) + SiH4(g) → SiHN(CH3)2* + 4 H2(g)", "rev-vdW-DF2": 0.47, "r²SCAN+rVV10": 0.56, "optB88-vdW": 0.48, "RPBE": 1.57, "range": "1.10 eV, 143% of their mean size (0.09 eV without RPBE)", "signs": "agree"}, "in_rev-vdW-DF2": {"bonded": "Si to 1 Co and 2 Si", "bonds_to_the_slab_Å": {"Si10–Co(s)": [2.23], "Si10–Si(s)": [2.53, 2.85]}, "own_bonds_Å": {"C1–N5": 1.46, "N5–C6": 1.46, "N5–Si10": 1.72, "Si10–H11": 1.49}, "bader_charge_e": 0.29, "bader_charges_e": {"C1": 0.35, "N5": -1.44, "C6": 0.34, "Si10": 1.63}, "work_function_eV": {"clean": 5.09, "with_it": 4.38}, "d_band_centre_of_the_bonded_atoms_when_clean_eV": -1.17, "largest_move_of_a_slab_atom_Å": 0.15, "wavenumbers_cm-1": "35 53 69 118 130 195 206 221 293 358 405 516 665 825 982 1046 1078 1125 1162 1269 1392 1416 1424 1437 1442 1466 2143 2896 2901 2937 2944 3015 3029", "poses_and_their_eV_above_it_on_the_structures_mesh": [["Si to 1 Co and 2 Si", 0.0], ["N to 1 Si; Si to 1 Co and 3 Si", 0.02], ["N to 1 Si; Si to 1 Co and 2 Si", 0.05], ["Si to 2 Co and 2 Si; H to 1 Co", 0.13]], "structure_Å": "C1 0.00 0.00 4.63; H2 0.12 0.82 5.36; H3 0.42 -0.92 5.07; H4 -1.07 -0.15 4.45; N5 0.69 0.32 3.38; C6 2.11 0.56 3.56; H7 2.62 -0.35 3.93; H8 2.57 0.86 2.61; H9 2.28 1.36 4.30; Si10 -0.13 0.35 1.87; H11 -1.56 0.17 2.27; Co(s) 0.92 0.99 0.02; Si(s) -0.95 2.36 0.02; Si(s) 0.34 -1.34 0.06"}, "run_times": ["a search for a fragment's poses with the learned potential PET-MAD (101 atoms): 734 s on 16 vCPUs (AMD EPYC).", "relaxations with a learned potential, and not DFT (101 atoms): 27 s on one shared H100.", "rev-vdW-DF2 relaxation of a slab, 6 runs (90 to 101 atoms): 25 to 356 s each on 16 vCPUs (AMD EPYC, Intel Xeon).", "rev-vdW-DF2 single point on a slab, with a search for lower electronic states, 4 runs (90 to 101 atoms): 59 to 500 s each on 16 vCPUs (AMD EPYC, Intel Xeon).", "r²SCAN+rVV10 single point on a slab, with a search for lower electronic states, 2 runs (90 to 101 atoms): 132 to 171 s each on 16 vCPUs (AMD EPYC).", "optB88-vdW single point on a slab, with a search for lower electronic states, 2 runs (90 to 101 atoms): 46 to 154 s each on 16 vCPUs (AMD EPYC, Intel Xeon).", "RPBE single point on a slab, with a search for lower electronic states, 2 runs (90 to 101 atoms): 38 to 118 s each on 16 vCPUs (AMD EPYC, Intel Xeon).", "rev-vdW-DF2 force constants of an adsorbate by finite differences in the DFT code, 2 runs (101 atoms): 457 to 470 s each on 16 vCPUs (AMD EPYC, Intel Xeon)."]}